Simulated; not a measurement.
{"formula": "ScZrMnCo3", "space_group": "R3m", "property": "optical response and colour of a metal", "method": {"name": "r²SCAN", "program": "dft", "known_error": "In our tests on 21 metals, its reflectance near 633 nm missed the measured one by 4 percentage points in the median, but by 19 to 28 in copper, TiN and AuAl₂, and in an earlier test by 38 in VN."}, "notes": ["The spectrum is that of independent particles, without local fields or spin–orbit coupling. The free electrons' damping isn't calculated, but taken as 0.1 eV. The transitions between bands are smeared by 0.1 eV, and their lifetimes, which would smooth peaks and dips, are left out.", "A reflectance is a flat surface's at normal incidence, and the colour is that of its mirror reflection in daylight. They and ε are means over polarisations. The film is free-standing and has that mean ε, and the sunlight is AM1.5G. The sphere is far smaller than the wavelength, and a value for a range is a mean over photon energy.", "These are the figures of the magnetic order that is given, and can change much with that order. The plasma energy and colour can be far off if the moments are false.", "The lowest plasmon is taken as the first energy at which ε₁ rises through zero with an ε₂ under 2, or under 5 if that zero is sharp. The strongest peak of energy loss can lie far higher. Over 8 eV ε₁ often grazes zero, so the plasmon can be many eV wide, and another zero could have counted. Its energy hasn't been tested against measurement.", "The remaining notes are on the crystal's structure and ground state.", "r²SCAN puts the magnetic metals Cr, Fe and Co too low in energy beside many of their compounds, so one that has been made can seem unstable, most of all where that element is among its competing phases.", "r²SCAN can give a metal moments that are too large, or that the real one lacks, and can choose the wrong order."], "structure": {"cell": {"a": 4.972, "c": 11.98}, "sites": [["Sc", "3a", 0, 0, 0], ["Zr", "3a", 0, 0, 0.2505], ["Mn", "3a", 0, 0, 0.6246], ["Co", "9b", 0.1674, 0.8326, 0.4584]], "relaxed_in": "r²SCAN", "starting_structure": "a calculated one, made by putting other elements into a structure from the Materials Project or the Crystallography Open Database and relaxing it with the learned potential PET-OMat"}, "values": {"unscreened_plasma_energy_of_free_electrons_eV": 3.33, "polarisation_of_plasmon_and_onset": "none, as they are those of the mean ε", "lowest_plasmon_eV": 9.57, "interband_onset_eV": null, "reflectance_percent": {"450 nm": 57, "550 nm": 59, "633 nm": 59, "650 nm": 59}, "permittivity_at_633_nm": {"ε1": -0.04, "ε2": 28}, "interband_ε2": {"0.5 eV": 62, "0.75 eV": 59, "1 eV": 40, "1.25 eV": 35, "1.5 eV": 31, "2 eV": 28, "3 eV": 17, "5 eV": 8.7}, "plasmonic_quality_−ε1/ε2_at_633_nm": 0.0, "colour_CIELAB": {"L*": 81, "a*": -1, "b*": 2, "C*": 2}, "sunlight_absorbed_by_an_opaque_piece_percent": 39, "daylight_through_a_10_nm_film_percent": 17, "width_of_hyperbolic_range_eV": 0.0, "absorption_of_a_small_sphere_in_water_um2_per_um3": {"400 to 700 nm": 12, "700 to 1350 nm": 4.1}, "mean_interband_ε2_from_800_to_2500_nm": 44}, "ground_state": {"method": "r²SCAN", "program": "dft", "energy_above_hull_meV_per_atom": 43, "magnetic_order": "ferrimagnetic"}, "notes_on_the_results": {"notes": ["The mean ε₁ first rises through zero at 0.48 eV, but with an ε₂ of 72 that is too damped to count as a plasmon. The lowest zero that is sharp, or has little loss, is the plasmon at 9.57 eV.", "The mean ε₂ of the transitions between bands is already over 1 at 0.3 eV, the lowest energy that is looked at, so no onset is given. A clear window, in which it stays under 1 just above the plasmon, is looked for only where the plasmon lies under 5 eV.", "At 633 nm, by axis, ε is −1.4 + 27i across c and 2.6 + 31i along c.", "The absorption of a small sphere of it in water has no strong, clear peak between 0.5 and 5 eV, but rises to 61 μm² per μm³ by 5 eV. The sphere's plasmon needs ε₁ near −3.5 and a small ε₂.", "From 1.69 eV to 2.07 eV, ε₁ is negative for one polarisation and positive for another, and that is the widest of several such stretches. But to count as hyperbolic it has to be larger in size than ε₂ in both, and no such range is 0.05 eV wide. Within that stretch it comes nearest at 1.84 eV, where ε is −1.7 + 28i across c and 4.2 + 32i along c."]}, "run_times": {"this_property": ["r²SCAN single point with independent-particle optics (6 atoms, 10×10×10 k-mesh, 57 empty bands, k·p interpolation between the k-points, spin-polarised): 24 min on 4 vCPUs (AMD EPYC)."]}}